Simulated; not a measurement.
{"formula": "ScHf2Ir4Zn", "space_group": "R-3m", "property": "magnetic moments under pressure", "method": {"name": "r²SCAN, from cells of slightly less and more volume with the shape and atoms relaxed, at 0 K", "program": "dft", "known_error": "In our tests of r²SCAN on three strongly magnetic metals, the net moment's fall with pressure was within 12% of the measured one in two of them, but three times too small in YFe₂, and in 29 crystals whose d ln m/d ln V was 1 or more, another meta-GGA found no magnetic order in half, and typically differed by a factor of two in the rest."}, "notes": ["The values leave out spin–orbit coupling."], "caution": "Some of these results are doubtful; see the notes after them.", "values": {"log_moment_slope_with_log_volume": 3.11, "hydrostatic_bulk_modulus_GPa": 212}, "structure": {"cell": {"a": 4.511, "c": 22.159}, "sites": [["Sc", "3a", 0, 0, 0], ["Hf", "6c", 0, 0, 0.2459], ["Ir", "6c", 0, 0, 0.1236], ["Ir", "6c", 0, 0, 0.3743], ["Zn", "3b", 0, 0, 0.5]], "relaxed_in": "r²SCAN", "starting_structure": "a calculated one from the Alexandria database"}, "ground_state": {"method": "r²SCAN", "program": "dft", "energy_above_hull_meV_per_atom": 28, "magnetic_order": "ferromagnetic", "kind_of_order_is_decided_in_this_method": false}, "notes_on_the_results": {"notes": ["With 2% less and more volume (steps of 0.02 in ln V), and the shape and atoms relaxed, in the same magnetic order, the pressure changes by +4.42 and −4.05 GPa, which is a bulk modulus of 212 GPa. Each 1% of volume changes a by 0.33% and c by 0.34%.", "The integral of the spin density's size, which is 0.16 μB per atom, changes by −6.78% when squeezed and by +5.65% when stretched, so d ln m/d ln V is 3.11. The net moment changes by −0.035 and +0.021 μB per formula unit.", "Its elastic constants didn't settle whether the structure is mechanically stable, and these results are for it with its symmetry kept.", "The remaining notes are on the crystal's structure and ground state.", "The magnetic order is undecided, since the lowest states are too close to rank with confidence. DFT often gives a metal weak moments that the real one lacks, so this one's may not be real.", "Spin–orbit coupling takes the ground state's density of states at the Fermi level from 0.44 to 0.56 per eV per atom."]}, "run_times": {"this_property": ["r²SCAN relaxation in a fixed cell, 5 runs (8 atoms, 864 k-points, spin-polarised): from 18 s (1 step) to 33 s (3 steps) on 16 vCPUs (AMD EPYC), summing to 2.1 min."]}}